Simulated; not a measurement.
{"series": "Knocking atoms off bare monoclinic HfO₂(-111), then modified (O replaced by 2 F: 7 in the cell, or 5.3 per nm²), along the normal", "what_changes": "the kicked atoms", "about": "These values are gathered from the members' own records, and the series may have further members that aren't given here. A pair of members is compared in the methods that have both. The methods disagree on it if two put it in opposite orders, each by more than any stated margin, and it's otherwise too close to tell if one is within that margin. Signs are counted likewise. A percentage is null where the mean size is within the margin. Agreement between methods doesn't show that they're right.", "quantities": [{"quantity": "the least kick that takes it off, in eV", "methods_and_checks": ["Molecular dynamics in r²SCAN in VASP, on few k-points, with each threshold found to within 3%. Where surfaces are compared, each has one site, chosen for its few bonds to the host, and beside a foreign atom if any is. It needn't be the easiest site. A group's atoms all get the same velocity, and the threshold for a recoil of just one of them could be quite different. A sample was searched again in other functionals. Three thresholds in r²SCAN were checked against electron-beam damage. A threshold's largest part is the energy to free an atom, which was checked by 24 elements' cohesive energies, without zero-point or spin–orbit terms. In r²SCAN those are a mean of 0.36 eV (6%) off, and the differences between elements 0.51 eV (25%), of which 94% have the right sign. The three thresholds meet the marks that were set beforehand, and those differences miss theirs, of 20%. Neither check has a surface of this sort, so it's unchecked."], "members": [{"member": "HfF from atom 92, with 7 bonds to F and O", "note": "HfF₃O leaves. Its own record lists doubts.", "r²SCAN": 19.6}, {"member": "HfF₄ from atom 92, with 8 bonds to F, Hf and O", "note": "HfF₃ leaves. Its own record lists doubts.", "r²SCAN": 15.5}]}, {"quantity": "the frozen removal energy, in eV", "methods_and_checks": ["In VASP, on few k-points. The energy to take the kicked atoms far away with every atom frozen, theirs and the slab's, as single points on the r²SCAN structure. The slab and the free atoms are each neutral, and each the lowest that a few starting spins led to. The other methods start from r²SCAN's electronic states, and only rVV10 has long-range dispersion. Nothing relaxes, so it's more than a desorption energy. It can't be measured."], "members": [{"member": "HfF from atom 92, with 7 bonds to F and O", "note": "Its own record lists doubts.", "r²SCAN": 20.7, "r²SCAN+rVV10": 21.06, "PBEsol": 20.13, "RPBE": 18.04, "HSE06": 20.82}, {"member": "HfF₄ from atom 92, with 8 bonds to F, Hf and O", "note": "Its own record lists doubts.", "r²SCAN": 15.97, "r²SCAN+rVV10": 16.57, "PBEsol": 14.94, "RPBE": 12.44, "HSE06": 15.62}], "agreement": {"margin": 0.1, "all methods": {"on_each_member's_sign": {"agree": 2, "disagree": 0}, "on_each_pair's_order": {"agree": 1, "disagree": 0}}, "r²SCAN+rVV10 against r²SCAN": {"on_each_member's_sign": {"agree": 2, "disagree": 0}, "on_each_pair's_order": {"agree": 1, "disagree": 0}, "mean_difference": 0.48, "mean_absolute_difference_as_percent_of_the_mean_size": 2.6, "mean_absolute_difference_in_changes_between_members_as_percent_of_their_mean_size": 5.1}, "PBEsol against r²SCAN": {"on_each_member's_sign": {"agree": 2, "disagree": 0}, "on_each_pair's_order": {"agree": 1, "disagree": 0}, "mean_difference": -0.8, "mean_absolute_difference_as_percent_of_the_mean_size": 4.4, "mean_absolute_difference_in_changes_between_members_as_percent_of_their_mean_size": 9.7}, "RPBE against r²SCAN": {"on_each_member's_sign": {"agree": 2, "disagree": 0}, "on_each_pair's_order": {"agree": 1, "disagree": 0}, "mean_difference": -3.1, "mean_absolute_difference_as_percent_of_the_mean_size": 16.9, "mean_absolute_difference_in_changes_between_members_as_percent_of_their_mean_size": 18.4}, "HSE06 against r²SCAN": {"on_each_member's_sign": {"agree": 2, "disagree": 0}, "on_each_pair's_order": {"agree": 1, "disagree": 0}, "mean_difference": -0.115, "mean_absolute_difference_as_percent_of_the_mean_size": 1.3, "mean_absolute_difference_in_changes_between_members_as_percent_of_their_mean_size": 9.9}}}]}